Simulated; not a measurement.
{"material": "amorphous SiO₂/largely crystalline HfO₂ with an oxide layer of 75% Gd and 25% Li", "family": "dipole layers between amorphous silica and largely crystalline hafnia", "design": {"dopant": "Gd", "codopant": "Li", "share": 25}, "added_cations_1e14_per_cm2": {"Gd": 5.44, "Li": 1.81}, "method": "Learned potentials made this structure. NEP89 quenched the two films, and PET-MAD relaxed them, and then, with every mass set to 25 u, melted the middle of the stack at 5000 K, held it at 3200 K for 4.5 ps, cooled it to 1400 K in 9 ps and then to 100 K, and relaxed it. r²SCAN in VASP at 420 eV (PAW, Γ point, dipole correction) then relaxed it for up to 12 steps, towards 0.12 eV/Å. Atoms tagged 0 stayed where the potentials put them, and those tagged 2 moved as one body. A threshold shift is the vacuum step of a blank, which is the same stack with a layer of HfO₂, less this stack's. The learned potential is poor for open 4f shells, so it melted Y in place of Gd, and only the DFT relaxation tells the two apart. There Gd is trivalent, with its 4f electrons held in the core, so their levels are left out of the gap. Our DFT code has no PAW file of Eu, Gd or Yb with 4f in the core, so VASP calculated these cells. The undoped ones are our DFT code's.", "check_against_measurements": "This method missed its check: for six elements, differences between mean shifts were 0.32 V off, where 0.25 was allowed and predicting no change gives 0.44. That supports a large change's direction, and not its size. The other quantities are unchecked. Measured with Gd alone, in other stacks: about −0.35 V from a cap of unknown dose, though +0.11 V without the gate's silicon overlayer (Caraveo-Frescas et al., Applied Physics Letters, 2012). No measured shift was compared for Li.", "limits": "There is no silicon channel, gate metal or fixed charge, and the layer was put at the interface by hand. The potentials have no explicit long-range electrostatics. PET-MAD's energies favour large dipoles more than r²SCAN's do, so it probably exaggerates differences between layers. The slab's free faces can set its gap. The melt's height is fixed by an assumed volume for each oxide, which the added thickness mostly repeats.", "note": "This is one small glass. Its step scatters from glass to glass by 0.6 to 1.2 V, depending on the layer, so only the mean of many is a prediction. A state's shares are of its weight inside VASP's PAW spheres, and another division would give other shares.", "zero_of_the_shifts": "The blank only adds HfO₂ to HfO₂, which should shift nothing, yet its vacuum step lies 0.26 ± 0.05 V from that of the stack with no layer, for an unknown cause. So the zero of these shifts is unsure by about that much, and those from the blank were mostly more negative than the measured ones.", "threshold_shift_of_all_cells_V": {"mean": -0.629, "standard_error": 0.085, "cells": 126, "mean_from_the_stack_with_no_layer": -0.366}, "r2SCAN": {"vacuum_step_hafnia_less_silica_eV": -1.102, "slab_gap_eV": 4.252, "highest_filled_state_shares": {"Si": 0.0, "O": 0.91, "Hf": 0.08, "Gd": 0.01, "Li": 0.0}, "lowest_empty_state_shares": {"Si": 0.0, "O": 0.15, "Hf": 0.85, "Gd": 0.0, "Li": 0.0}, "threshold_shift_V": -0.27, "largest_force_left_eV_per_angstrom": 0.054, "dopants": {"Gd": {"effective_coordination_number": 5.41, "oxygen_bond_angstrom": 2.309, "share_of_its_oxygens_on_Si": 0.48, "share_of_its_oxygens_on_Hf": 0.56}, "Li": {"effective_coordination_number": 3.75, "oxygen_bond_angstrom": 1.99, "share_of_its_oxygens_on_Si": 0.38, "share_of_its_oxygens_on_Hf": 0.62}}, "Si_O_Si_bridges": 43, "oxygens_on_one_Si": 10, "O_O_bonds": 0}, "structure_from_the_learned_potentials": {"cell_angstrom": [10.5, 10.5, 29.0], "elements": "Si Si Si O Si O Si O O O O Si Si Si Si O O Si O Si Si O O Si O Si O O Si O O Si O Si O Si Si O Si Si Si O O O O O O O O Si O O O O Si O O O O O O O O O O O O O O O O O O Hf Hf O O O O O O O O O Hf O O O O O O O O Hf O O O Hf O Hf O O Hf O Hf Hf Hf O O O Hf O O Hf Hf O O Hf O O Hf Hf O O O Hf Hf O O Hf Hf O Hf O O O O Hf Hf O O Hf O O O Gd O O Li O O O O O Li Gd Gd O Gd Gd O Gd", "tags": "101111000111011101011101101001101000010001110000010101001001000001010111211112112111222122212111221211221122222222112222112121111211212112121221111111111111111111", "positions_angstrom": [[2.858, 7.154, 11.299], [4.583, 10.281, 6.3], [5.532, 6.019, 11.134], [0.803, 0.218, 10.423], [8.233, 9.924, 13.506], [8.198, 3.991, 10.323], [7.96, 3.932, 8.685], [3.571, 0.845, 5.542], [2.392, 4.998, 7.804], [0.326, 1.625, 15.376], [5.915, 6.905, 9.849], [8.39, 5.232, 11.394], [2.43, 1.911, 6.058], [6.31, 1.862, 13.05], [4.907, 2.987, 10.633], [3.24, 0.622, 10.074], [4.439, 0.126, 7.902], [3.529, 2.79, 13.123], [9.932, 1.533, 7.558], [1.518, 2.669, 15.159], [9.828, 10.233, 10.786], [4.391, 6.82, 11.989], [4.771, 2.489, 9.08], [2.254, 10.236, 11.001], [5.138, 4.569, 10.6], [3.667, 1.329, 8.704], [3.082, 6.298, 9.93], [2.744, 3.464, 5.63], [8.448, 7.494, 6.856], [8.896, 6.186, 15.261], [6.945, 0.363, 13.203], [3.612, 7.319, 6.587], [1.846, 6.616, 12.421], [7.721, 10.218, 6.118], [0.664, 5.128, 5.938], [2.115, 6.365, 8.635], [6.062, 6.389, 8.325], [2.021, 2.421, 13.59], [2.249, 4.91, 6.179], [8.604, 1.15, 8.412], [9.87, 1.815, 5.954], [3.548, 2.81, 11.512], [9.841, 8.662, 10.488], [8.778, 6.42, 10.386], [9.361, 3.34, 5.617], [0.924, 1.578, 5.489], [7.606, 2.42, 8.227], [9.434, 7.773, 8.134], [8.337, 8.736, 5.816], [9.832, 7.329, 9.605], [4.711, 6.505, 7.465], [6.076, 2.212, 11.464], [7.852, 10.403, 7.731], [7.976, 8.367, 13.776], [9.651, 4.77, 6.36], [9.295, 4.494, 7.933], [0.689, 6.502, 9.388], [6.132, 10.405, 5.773], [3.072, 6.178, 5.53], [6.246, 1.708, 16.331], [4.128, 8.732, 6.0], [7.008, 7.414, 7.55], [8.808, 6.131, 6.026], [6.715, 4.896, 8.315], [2.352, 7.602, 7.596], [0.339, 8.187, 15.102], [8.712, 0.802, 5.375], [2.62, 8.656, 10.76], [2.51, 1.845, 7.686], [8.845, 0.702, 9.945], [6.874, 5.708, 12.063], [9.241, 5.087, 12.738], [8.726, 1.789, 23.552], [8.606, 7.238, 19.431], [8.781, 0.029, 19.524], [4.344, 3.612, 17.916], [1.803, 7.238, 17.757], [8.695, 3.54, 21.598], [4.84, 8.861, 16.211], [2.913, 2.342, 15.963], [1.041, 8.775, 23.625], [7.414, 9.036, 19.469], [7.686, 1.416, 18.621], [4.935, 0.168, 18.076], [4.85, 5.277, 22.082], [8.729, 8.781, 23.561], [8.693, 0.028, 21.606], [9.669, 7.533, 17.747], [5.97, 3.53, 21.785], [3.48, 1.782, 23.564], [8.698, 7.039, 21.596], [4.693, 1.85, 19.984], [0.725, 7.034, 21.796], [3.1, 3.416, 19.564], [2.069, 5.124, 19.318], [9.39, 3.259, 17.447], [3.481, 8.772, 23.552], [7.439, 7.03, 23.178], [9.881, 10.384, 17.816], [10.106, 5.285, 22.083], [2.83, 6.482, 15.114], [2.209, 1.695, 19.324], [7.434, 3.535, 23.178], [3.446, 7.011, 21.604], [5.7, 5.301, 18.138], [2.993, 8.124, 16.211], [10.106, 8.78, 22.095], [3.44, 0.034, 21.607], [3.441, 3.522, 21.598], [3.479, 5.268, 23.558], [10.106, 1.783, 22.09], [1.039, 1.783, 23.62], [1.036, 5.283, 23.616], [7.437, 0.032, 23.186], [5.873, 8.662, 17.997], [1.26, 4.265, 15.327], [0.718, 3.533, 21.799], [2.19, 0.028, 23.195], [6.29, 8.778, 23.61], [0.719, 0.03, 21.812], [8.848, 3.428, 19.269], [3.113, 6.955, 19.479], [6.285, 5.281, 23.607], [6.96, 6.785, 18.416], [8.726, 5.289, 23.549], [8.854, 8.134, 15.736], [5.839, 2.052, 18.226], [4.355, 6.946, 17.81], [4.613, 8.688, 19.837], [2.189, 7.025, 23.189], [0.74, 8.884, 18.32], [9.946, 8.789, 19.992], [4.849, 1.782, 22.088], [4.61, 5.361, 19.94], [6.287, 1.788, 23.611], [9.808, 1.794, 20.035], [6.887, 3.832, 18.85], [4.857, 8.776, 22.085], [3.308, 10.479, 19.42], [5.965, 0.032, 21.801], [2.42, 9.827, 17.625], [2.19, 3.529, 23.187], [5.971, 7.027, 21.787], [7.411, 9.017, 16.772], [5.806, 5.125, 16.097], [0.849, 10.243, 14.172], [9.02, 10.311, 14.889], [9.436, 10.308, 12.39], [0.532, 5.654, 18.234], [2.046, 8.771, 19.883], [4.003, 4.21, 13.742], [4.726, 1.705, 13.648], [2.712, 9.71, 15.044], [2.215, 10.456, 12.551], [3.437, 6.005, 13.42], [7.303, 5.059, 14.355], [0.494, 6.075, 14.18], [7.167, 2.975, 13.807], [4.35, 0.509, 15.742], [3.617, 4.546, 15.866], [9.535, 5.343, 19.73], [8.77, 1.407, 16.475]]}, "structure_after_r2SCAN": {"cell_angstrom": [10.5, 10.5, 29.0], "elements": "Si Si Si O Si O Si O O O O Si Si Si Si O O Si O Si Si O O Si O Si O O Si O O Si O Si O Si Si O Si Si Si O O O O O O O O Si O O O O Si O O O O O O O O O O O O O O O O O O Hf Hf O O O O O O O O O Hf O O O O O O O O Hf O O O Hf O Hf O O Hf O Hf Hf Hf O O O Hf O O Hf Hf O O Hf O O Hf Hf O O O Hf Hf O O Hf Hf O Hf O O O O Hf Hf O O Hf O O O Gd O O Li O O O O O Li Gd Gd O Gd Gd O Gd", "tags": "101111000111011101011101101001101000010001110000010101001001000001010111211112112111222122212111221211221122222222112222112121111211212112121221111111111111111111", "positions_angstrom": [[2.91, 7.208, 11.267], [4.583, 10.281, 6.3], [5.558, 6.053, 11.122], [0.83, 0.229, 10.447], [8.286, 10.05, 13.54], [8.212, 4.006, 10.327], [7.96, 3.932, 8.685], [3.571, 0.845, 5.542], [2.392, 4.998, 7.804], [0.387, 1.846, 15.413], [5.928, 6.938, 9.835], [8.412, 5.26, 11.383], [2.43, 1.911, 6.058], [6.371, 1.994, 13.051], [4.919, 3.022, 10.621], [3.258, 0.665, 10.085], [4.439, 0.126, 7.902], [3.6, 2.907, 13.145], [9.932, 1.533, 7.558], [1.592, 2.87, 15.202], [9.851, 10.246, 10.791], [4.432, 6.884, 11.962], [4.771, 2.489, 9.08], [2.293, 10.26, 10.997], [5.159, 4.606, 10.582], [3.667, 1.329, 8.704], [3.096, 6.312, 9.919], [2.744, 3.464, 5.63], [8.448, 7.494, 6.856], [8.962, 6.383, 15.31], [7.013, 0.507, 13.24], [3.612, 7.319, 6.587], [1.903, 6.711, 12.411], [7.721, 10.218, 6.118], [0.664, 5.128, 5.938], [2.115, 6.365, 8.635], [6.062, 6.389, 8.325], [2.121, 2.477, 13.663], [2.249, 4.91, 6.179], [8.604, 1.15, 8.412], [9.87, 1.815, 5.954], [3.576, 2.88, 11.534], [9.879, 8.671, 10.494], [8.77, 6.437, 10.352], [9.361, 3.34, 5.617], [0.924, 1.578, 5.489], [7.606, 2.42, 8.227], [9.434, 7.773, 8.134], [8.337, 8.736, 5.816], [9.843, 7.344, 9.603], [4.711, 6.505, 7.465], [6.102, 2.272, 11.457], [7.852, 10.403, 7.731], [7.995, 8.505, 13.858], [9.651, 4.77, 6.36], [9.295, 4.494, 7.933], [0.695, 6.505, 9.393], [6.132, 10.405, 5.773], [3.072, 6.178, 5.53], [6.383, 2.024, 16.397], [4.128, 8.732, 6.0], [7.008, 7.414, 7.55], [8.808, 6.131, 6.026], [6.715, 4.896, 8.315], [2.352, 7.602, 7.596], [0.372, 8.368, 15.045], [8.712, 0.802, 5.375], [2.67, 8.696, 10.702], [2.51, 1.845, 7.686], [8.869, 0.706, 9.938], [6.902, 5.754, 12.042], [9.284, 5.194, 12.724], [8.892, 2.104, 23.567], [8.776, 7.554, 19.454], [8.978, 0.342, 19.555], [4.521, 3.896, 17.962], [1.964, 7.55, 17.783], [8.861, 3.855, 21.612], [5.019, 9.12, 16.283], [2.965, 2.585, 16.053], [1.207, 9.09, 23.64], [7.614, 9.343, 19.492], [7.849, 1.712, 18.686], [5.138, 0.457, 18.15], [5.016, 5.592, 22.097], [8.895, 9.096, 23.576], [8.859, 0.343, 21.62], [9.842, 7.832, 17.775], [6.136, 3.845, 21.8], [3.646, 2.096, 23.579], [8.864, 7.354, 21.611], [4.868, 2.169, 20.019], [0.891, 7.348, 21.811], [3.28, 3.716, 19.599], [2.26, 5.425, 19.318], [9.527, 3.527, 17.468], [3.647, 9.087, 23.567], [7.605, 7.345, 23.193], [10.064, 10.678, 17.854], [10.271, 5.6, 22.098], [2.988, 6.716, 15.144], [2.406, 1.994, 19.371], [7.6, 3.85, 23.193], [3.612, 7.326, 21.619], [5.856, 5.595, 18.17], [3.201, 8.321, 16.263], [10.272, 9.095, 22.11], [3.606, 0.349, 21.622], [3.607, 3.836, 21.613], [3.645, 5.583, 23.573], [10.272, 2.098, 22.105], [1.205, 2.098, 23.635], [1.202, 5.598, 23.631], [7.603, 0.347, 23.201], [6.064, 8.958, 18.059], [1.352, 4.472, 15.274], [0.884, 3.848, 21.814], [2.356, 0.343, 23.21], [6.456, 9.093, 23.624], [0.885, 0.345, 21.827], [9.013, 3.73, 19.282], [3.289, 7.255, 19.519], [6.45, 5.596, 23.622], [7.113, 7.077, 18.483], [8.892, 5.604, 23.564], [8.967, 8.329, 15.772], [6.018, 2.358, 18.288], [4.507, 7.218, 17.855], [4.788, 8.978, 19.869], [2.355, 7.34, 23.204], [0.927, 9.202, 18.348], [10.134, 9.095, 20.011], [5.015, 2.097, 22.103], [4.78, 5.662, 19.971], [6.453, 2.103, 23.626], [9.981, 2.106, 20.059], [7.061, 4.145, 18.862], [5.023, 9.091, 22.1], [3.492, 10.781, 19.456], [6.131, 0.346, 21.816], [2.63, 10.137, 17.661], [2.356, 3.844, 23.202], [6.137, 7.342, 21.802], [7.592, 9.303, 16.84], [5.926, 5.395, 16.137], [0.956, 10.442, 14.19], [9.107, 10.48, 14.888], [9.46, 10.349, 12.383], [0.687, 6.002, 18.276], [2.227, 9.082, 19.902], [4.047, 4.349, 13.746], [4.803, 1.85, 13.682], [2.82, 9.871, 15.108], [2.317, 10.487, 12.544], [3.483, 6.157, 13.438], [7.349, 5.257, 14.367], [0.512, 6.246, 14.149], [7.213, 3.142, 13.774], [4.426, 0.747, 15.864], [3.732, 4.762, 15.906], [9.701, 5.652, 19.748], [8.852, 1.638, 16.487]]}, "run_times": ["melt and quench of 2 cells with the learned potential PET-MAD, 64 runs (162 atoms): 2,185 to 7,418 s each on 4 vCPUs (AMD EPYC, Intel Xeon).", "r²SCAN relaxation in VASP, 126 runs (162 atoms): 1,263 to 5,955 s each on 16 vCPUs (AMD EPYC, Intel Xeon).", "HSE06 single point in VASP, 4 runs (162 atoms): 1,555 to 2,656 s each on 16 vCPUs (AMD EPYC)."]}